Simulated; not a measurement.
{"formula": "NpF3", "space_group": "P6_3/mmc", "property": "magnetic ordering temperature, exchange couplings and magnons", "method": {"name": "r²SCAN+U (U = 1 eV on Np) fit to collinear orders' energies, with a classical Monte Carlo", "program": "The DFT code and UppASD 6.0.2", "known_error": "Our tests had too few crystals with such spins to give its error."}, "notes": ["The couplings are from the energies of collinear orders, with the relaxed crystal held. 21 runs were made, in cells of up to 32 atoms. The k-meshes have 24 to 144 points. The order's distortion, which is averaged out of the structure, is left out of these runs too. It lowers the calculated order, so the model can understate that order's stability and its ordering temperature.", "The Curie–Weiss temperature is much rougher than an ordering temperature, and can have the wrong sign where couplings compete.", "With the same couplings, quantum spins S would have mean-field and Curie–Weiss temperatures (S + 1)/S times as large as these classical ones.", "With a U the couplings and magnons may still be too strong. Classical spins order too low, which can hide that in the temperature.", "The remaining notes are on the crystal's structure and ground state.", "A real form can lie above another if it is made at high pressure or temperature. DFT can also misrank two forms, as r²SCAN puts rutile above anatase, and hcp Co above bcc.", "The ground state's moments on neptunium are the spins alone, without the orbital moments that spin–orbit coupling brings. The real moments on neptunium, and their order, may be quite different, or they may vanish.", "An order of f orbitals can distort a crystal far more here than it really does.", "With spin–orbit coupling a gap in r²SCAN+U is usually too narrow, so it needn't be nearer the real one than the gap without.", "r²SCAN+U can choose the wrong magnetic order, or give one to a crystal that really has none."], "caution": "Some of these results are doubtful; see the notes after them.", "values": {"curie_temperature_K": null}, "structure": {"cell": {"a": 4.136, "c": 7.281}, "sites": [["Np", "2c", "1/3", "2/3", 0.25], ["F", "2b", 0, 0, 0.25], ["F", "4f", "1/3", "2/3", 0.5799]], "relaxed_in": "r²SCAN+U (U = 1 eV on Np)", "starting_structure": "a calculated one from the Materials Project"}, "ground_state": {"method": "r²SCAN+U", "program": "dft", "energy_above_hull_meV_per_atom": 42, "magnetic_order": "ferromagnetic"}, "notes_on_the_results": {"notes": ["Because of the f moments of Np, none of the figures below is given as a value.", "They are fitted to E = −Σ J e·e over pairs of unit vectors, so a positive J favours parallel spins. There are 7 couplings, out to 8.3 Å, which take in those of longer bonds. The fit misses the energies by 0.03 meV per spin, where those energies span 1.6 meV per spin. So large a misfit could hide weak couplings that matter, so the results are rough. The spins are Np 4.0 μB, by the orders' net moments. Spin–orbit coupling is left out, and the functional describes the f moments of Np badly, so what follows may be far from the truth.", "The chief couplings in meV, each with the first atom's number of such neighbours: Np–Np +0.19 (6 at 4.14 Å), +0.22 (6 at 4.35 Å), −0.01 (6 at 6.00 Å), −0.02 (6 at 7.16 Å), −0.03 (2 at 7.29 Å), +0.01 (12 at 7.29 Å), +0.01 (6 at 8.27 Å).", "All of one atom's couplings add up to: Np +2.35 meV.", "In the model this order is stable against every small turn, so no spiral, canting or other order lies lower.", "In a classical Monte Carlo (UppASD) it orders at 7.2 K, against 9.1 K in mean field. The Curie–Weiss temperature is +9.1 K.", "Magnons, by UppASD's linear spin-wave theory without anisotropy: their band is 1.6 meV wide, and the stiffness D of ħω = Dq² is 3.5 meV Å². That is an exchange stiffness A of 0.10 pJ/m.", "The remaining notes are on the crystal's structure and ground state.", "The crystal lies 42 meV per atom above another structure of this formula, one built by analogy in space group P6_3cm.", "An order of the f orbitals strains the crystal by up to 1.5% and shifts atoms by up to 0.04 Å, which is averaged out in the structure that is given."]}, "run_times": {"this_property": ["r²SCAN+U single point, 19 runs (spin-polarised): from 43 s (8 atoms, 144 k-points) to 4.2 min (32 atoms, 24 k-points) on 4 vCPUs (AMD EPYC), summing to 42 min.", "r²SCAN+U single point, 2 runs (32 atoms, 24 k-points, spin-polarised): 39 to 66 s each on 16 vCPUs (AMD EPYC).", "UppASD, classical Heisenberg Monte Carlo temperature scan with the model's ground state and spin waves (2 spins and 44 couplings per cell, supercells of some thousands of spins): 16 s on 16 vCPUs (Intel Xeon).", "Together these used 3.3 vCPU-hours."]}}